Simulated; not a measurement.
{"formula": "CaSnN2", "space_group": "Pna2_1", "property": "band gap under pressure", "method": {"name": "r²SCAN, from cells of slightly less and more volume with the shape and atoms relaxed, at 0 K", "program": "dft", "known_error": "In our tests of r²SCAN on nine mostly stiff crystals without moments, the gap's dE/d ln V was on average 1.0 eV from the measured one and its dE/dP 7 meV per GPa, though a soft crystal's error per GPa can be many times that."}, "notes": ["The slopes leave out spin–orbit coupling, which can change them.", "The remaining notes are on the crystal's structure and ground state.", "The gap in r²SCAN is typically 20 to 30% too narrow, by our tests."], "structure": {"cell": {"a": 6.11, "b": 7.708, "c": 5.603}, "sites": [["Ca", "4a", 0.0824, 0.1229, 0], ["Sn", "4a", 0.0695, 0.6271, 0.0167], ["N", "4a", 0.0487, 0.6031, 0.3849], ["N", "4a", 0.0997, 0.1471, 0.4303]], "relaxed_in": "r²SCAN", "starting_structure": "a calculated one from the Materials Project"}, "values": {"gap_slope_with_pressure_meV_per_GPa": 24.0, "gap_slope_with_log_volume_eV": -2.26, "least_direct_gap_slope_with_log_volume_eV": -2.26, "hydrostatic_bulk_modulus_GPa": 93.9}, "ground_state": {"method": "r²SCAN", "program": "dft", "energy_above_hull_meV_per_atom": 25, "band_gap_eV": 1.8, "band_gap_with_spin_orbit_eV": 1.8, "magnetic_order": "none"}, "notes_on_the_results": {"notes": ["With 2% less and more volume (steps of 0.02 in ln V), and the shape and atoms relaxed, the pressure changes by +1.85 and −1.91 GPa, which is a bulk modulus of 93.9 GPa. Each 1% of volume changes a by 0.53%, b by −0.18% and c by 0.65%.", "The r²SCAN gap changes by +44 meV when squeezed and by −46 meV when stretched, so dE/d ln V is −2.26 eV and dE/dP is 24.0 meV per GPa.", "The gap stays direct, so the least direct gap has nearly the same slope.", "The remaining notes are on the crystal's structure and ground state.", "The crystal lies 25 meV per atom above another structure of this formula, one from Alexandria in space group R-3m."]}, "run_times": {"this_property": ["r²SCAN relaxation in a fixed cell, 8 runs (16 atoms, 150 k-points): from 14 s (2 steps) to 31 s (4 steps) on 16 vCPUs (Intel Xeon), summing to 3.0 min.", "r²SCAN single point with band energies, 3 runs (16 atoms, 36 k-points, bands at 47 k-points): 35 to 55 s each on 4 vCPUs (Intel Xeon), summing to 2.1 min.", "Together these used 57 vCPU-minutes."]}}